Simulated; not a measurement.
{"formula": "Fe2Co", "space_group": "P-3m1", "property": "optical response and colour of a metal", "method": {"name": "r²SCAN", "program": "dft", "known_error": "In our tests on 21 metals, its reflectance near 633 nm missed the measured one by 4 percentage points in the median, but by 19 to 28 in copper, TiN and AuAl₂, and in an earlier test by 38 in VN."}, "notes": ["The spectrum is that of independent particles, without local fields or spin–orbit coupling. The free electrons' damping isn't calculated, but taken as 0.1 eV. The transitions between bands are smeared by 0.1 eV, and their lifetimes, which would smooth peaks and dips, are left out.", "A reflectance is a flat surface's at normal incidence, and the colour is that of its mirror reflection in daylight. They and ε are means over polarisations. The film is free-standing and has that mean ε, and the sunlight is AM1.5G. The sphere is far smaller than the wavelength, and a value for a range is a mean over photon energy. The dip is the lowest clear local minimum from 390 to 750 nm, and its place is only rough.", "These are the figures of the magnetic order that is given, and can change much with that order. The plasma energy and colour can be far off if the moments are false.", "The lowest plasmon is taken as the first energy at which ε₁ rises through zero with an ε₂ under 2, or under 5 if that zero is sharp. The strongest peak of energy loss can lie far higher.", "The remaining notes are on the crystal's structure and ground state.", "r²SCAN puts the magnetic metals Cr, Fe and Co too low in energy beside many of their compounds, so one that has been made can seem unstable, most of all where that element is among its competing phases.", "r²SCAN can give a metal moments that are too large, or that the real one lacks, and can choose the wrong order."], "structure": {"cell": {"a": 4.01, "c": 4.918}, "sites": [["Fe", "1a", 0, 0, 0], ["Fe", "1b", 0, 0, 0.5], ["Fe", "2d", "1/3", "2/3", 0.1673], ["Co", "2d", "1/3", "2/3", 0.667]], "relaxed_in": "r²SCAN", "starting_structure": "a calculated one from the Alexandria database"}, "values": {"unscreened_plasma_energy_of_free_electrons_eV": 6.18, "polarisation_of_plasmon_and_onset": "none, as they are those of the mean ε", "lowest_plasmon_eV": 6.99, "interband_onset_eV": null, "reflectance_percent": {"450 nm": 52, "550 nm": 54, "633 nm": 55, "650 nm": 55}, "permittivity_at_633_nm": {"ε1": -0.59, "ε2": 21}, "dip_in_reflectance": {"wavelength_nm": 410, "reflectance_percent": 50}, "interband_ε2": {"0.5 eV": 24, "0.75 eV": 35, "1 eV": 28, "1.25 eV": 23, "1.5 eV": 22, "2 eV": 20, "3 eV": 16, "5 eV": 5.5}, "plasmonic_quality_−ε1/ε2_at_633_nm": 0.03, "colour_CIELAB": {"L*": 79, "a*": 0, "b*": 2, "C*": 2}, "sunlight_absorbed_by_an_opaque_piece_percent": 38, "daylight_through_a_10_nm_film_percent": 22, "width_of_hyperbolic_range_eV": 0.0, "absorption_of_a_small_sphere_in_water_um2_per_um3": {"400 to 700 nm": 14, "700 to 1350 nm": 5.6}, "mean_interband_ε2_from_800_to_2500_nm": 28}, "ground_state": {"method": "r²SCAN", "program": "dft", "energy_above_hull_meV_per_atom": 6, "magnetic_order": "ferromagnetic"}, "notes_on_the_results": {"notes": ["The mean ε₁ first rises through zero at 2.94 eV, but with an ε₂ of 16 that is too damped to count as a plasmon. The lowest zero that is sharp, or has little loss, is the plasmon at 6.99 eV. By axis, the lowest plasmons are: 6.99 eV (a zero at 2.00 eV is too damped) across c and 6.98 eV (a zero at 2.85 eV is too damped) along c.", "Up to 8 eV, the mean ε₂ of the transitions between bands has local peaks of 35 at 0.8 eV and 6.7 at 7.6 eV. It is already over 1 at 0.3 eV, the lowest energy that is looked at, so no onset is given. A clear window, in which it stays under 1 just above the plasmon, is looked for only where the plasmon lies under 5 eV.", "At 633 nm, depending on the polarisation, it reflects 54% across c and 57% along c, a contrast of 3 points.", "The absorption of a small sphere of it in water has no strong, clear peak between 0.5 and 5 eV, but rises to 88 μm² per μm³ by 5 eV. The sphere's plasmon needs ε₁ near −3.5 and a small ε₂.", "From 2.00 eV to 2.14 eV, ε₁ is negative for one polarisation and positive for another, and that is the widest of several such stretches. But to count as hyperbolic it has to be larger in size than ε₂ in both, and no such range is 0.05 eV wide. Within that stretch it comes nearest at 2.07 eV, where ε is 0.08 + 20i across c and −2.1 + 21i along c."]}, "run_times": {"this_property": ["r²SCAN single point with independent-particle optics (6 atoms, 1,152 k-points, 53 empty bands, k·p interpolation between the k-points, spin-polarised): 39 min on 4 vCPUs (AMD EPYC)."]}}